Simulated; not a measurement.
{"formula": "K2CeI4Cl2", "space_group": "C2/m", "property": "spin–orbit splittings at the band edges", "method": {"name": "r²SCAN with spin–orbit coupling", "program": "dft", "known_error": "In our tests on 11 semiconductors with no atom heavier than tellurium, r²SCAN's split-off energies were typically 5% under the measured ones (in Carrier and Wei, arXiv:cond-mat/0403409), while its gaps are usually too narrow, and its spin splittings have had only one test against measurement (Sakano et al., arXiv:1205.3005)."}, "notes": ["The bands, and so the gap, were made self-consistent with spin–orbit coupling, with no atom moved.", "The crystal has an inversion, which with time reversal keeps every level twofold, so no band's spins are split.", "Coordinates of k are in the reciprocal axes of the conventional cell."], "caution": "The crystal's structure or ground state is in some doubt; see the notes after the results.", "values": {"r²SCAN_gap_without_the_coupling_eV": 0.84, "r²SCAN_gap_with_the_coupling_eV": 0.78, "valence_top_at": "near k = (0.08, 0, 0)", "conduction_bottom_at": "zone-boundary point k = (1, 0, 0)", "valence_spin_splitting_meV": 0, "valence_spin_splitting_coefficient_α_eV_Å": 0, "conduction_spin_splitting_meV": 0, "conduction_spin_splitting_coefficient_α_eV_Å": 0}, "structure": {"cell": {"a": 13.133, "b": 8.216, "c": 8.153, "beta": 128.32}, "sites": [["K", "4i", 0.2502, 0, 0.7841], ["Ce", "2a", 0, 0, 0], ["I", "8j", 0.0442, 0.258, 0.301], ["Cl", "4i", 0.2448, 0, 0.1652]], "relaxed_in": "r²SCAN+rVV10", "starting_structure": "a calculated one from the Alexandria database"}, "ground_state": {"method": "r²SCAN+rVV10", "program": "dft", "energy_above_hull_meV_per_atom": 77, "magnetic_order": "none"}, "notes_on_the_results": {"notes": ["Without the coupling, neither edge is a threefold level that lies clear of the other bands, so no split-off energy is given.", "The remaining notes are on the crystal's structure and ground state.", "The crystal's relaxation moved far from the starting structure.", "At its size, the gap in r²SCAN+rVV10 is typically 20 to 40% too narrow, by our tests, and can be under half the real one."]}, "run_times": {"this_property": ["r²SCAN single point, 2 runs (9 atoms): 14 s (3×3×3 k-mesh) and 32 s (5×5×5 k-mesh) on 4 vCPUs (Intel Xeon).", "r²SCAN single point with band energies (9 atoms, 4×4×4 k-mesh, bands at 115 k-points): 16 s on 16 vCPUs (Intel Xeon).", "r²SCAN single point with band energies (9 atoms, 4×4×4 k-mesh, bands at 5 k-points): 19 s on 4 vCPUs (Intel Xeon).", "r²SCAN+SOC single point with band energies (9 atoms, 48 k-points, with a search for the band edges over many further k-points): 27 s on 16 vCPUs (Intel Xeon).", "Together these used 16 vCPU-minutes."]}}